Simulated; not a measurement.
{"formula": "Sc2CrB6", "space_group": "Pbam", "property": "Bader charges", "method": {"name": "r²SCAN, with Bader's analysis of the density", "program": "our DFT code", "known_error": "In our tests on over 100 crystals, our DFT code's and VASP's mean charges of an element differed by 0.01 e in the median, and by about 0.3 e at most, in perchlorates, where our DFT code's match a calculation with all the electrons."}, "notes": ["Sites are numbered by element in the order of the structure's list, and are given only where an element's atoms differ by 0.05 e or more.", "A Bader charge is not an oxidation state: in a salt it's usually smaller, and in an alloy it also counts how the atoms share the space.", "Our own script averages the atoms' charges, and gives any maximum of the density on a bond between two like atoms of a non-metal or metalloid to those atoms.", "Electrons between the atoms, as in an electride, count as an atom's unless the density has a maximum there.", "The remaining notes are on the crystal's structure and ground state.", "r²SCAN puts the magnetic metals Cr, Fe and Co too low in energy beside many of their compounds, so one that has been made can seem unstable, most of all where that element is among its competing phases.", "r²SCAN can give a metal moments that are too large, or that the real one lacks, and can choose the wrong order."], "caution": "The crystal's structure or ground state is in some doubt; see the notes after the results.", "values": {"mean_charges_e": {"Sc": 1.64, "Cr": 0.88, "B": -0.69}, "charges_of_unlike_sites_e": {"Sc1": 1.58, "Sc2": 1.7, "B1": -0.71, "B2": -0.62, "B3": -0.73, "B4": -0.67, "B5": -0.7, "B6": -0.73}, "mean_basin_volumes_Å3": {"Sc": 9.2, "Cr": 9.5, "B": 9.3}}, "structure": {"cell": {"a": 8.892, "b": 11.168, "c": 3.38}, "sites": [["Sc", "4g", 0.0572, 0.1299, 0], ["Sc", "4g", 0.1779, 0.4146, 0], ["Cr", "4g", 0.1405, 0.6804, 0], ["B", "4h", 0.0197, 0.2884, 0.5], ["B", "4h", 0.0533, 0.5653, 0.5], ["B", "4h", 0.0991, 0.9727, 0.5], ["B", "4h", 0.1306, 0.8172, 0.5], ["B", "4h", 0.2056, 0.237, 0.5], ["B", "4h", 0.2485, 0.0796, 0.5]], "relaxed_in": "r²SCAN", "starting_structure": "a measured one from the Crystallography Open Database"}, "ground_state": {"method": "r²SCAN", "program": "our DFT code", "energy_above_hull_meV_per_atom": 1, "magnetic_order": "antiferromagnetic", "kind_of_order_is_decided_in_this_method": false}, "notes_on_the_results": {"notes": ["The remaining notes are on the crystal's structure and ground state.", "The magnetic order is undecided, since the lowest states are too close to rank with confidence."]}, "run_times": {"this_property": ["Our DFT code, r²SCAN single point with Bader charges (72 atoms, 144 k-points, spin-polarised): 2.8 min on 16 vCPUs (AMD EPYC)."]}}